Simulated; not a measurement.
{"step": "Mo(NH)F3* → Mo(HF)NF2*", "face": "β-Mo₂N(001)", "about": "Part of a network of reactions for the thermal atomic layer deposition of Mo2N on itself. The slab was cut from the crystal at rev-vdW-DF2's lattice (a = 4.244, c = 7.987 Å), and is 10.3 Å thick, with its lowest 67% of atoms held and Mo and N outermost. In rev-vdW-DF2 it had the lowest surface energy of 12 endings with the film's own formula, of 8 low-index faces that aren't polar, each in its smallest cell. In rev-vdW-DF2's tests of this slab with Cl, CO and an adatom, a finer k-mesh than the energies' moved an energy of adsorption by up to 0.03 eV (1.3%), a wider cell (where the site was the same) by 0.01 eV (0.4%), and more held layers by 0.01 eV (0.6%), where the percentages are of those energies' mean size. In rev-vdW-DF2 3.5% of the bulk crystal's phonon modes are imaginary, down to 125i cm⁻¹, so it may distort, though this slab didn't. By that functional's static energies this ending would take up more N wherever the film is stable, so a lone fragment here binds to a face that would probably be partly covered. Vibrations are taken on a rigid slab, so by the reduced mass the stretch of a bond to one of its N, other than H's, can be a quarter or more too low. The film is taken to be this form of the crystal, though it may grow in another, or be amorphous.", "method": "Plane-wave PAW DFT in our DFT code. rev-vdW-DF2 made the structures and vibrations, from starts that learned potentials proposed, and r²SCAN+rVV10, optB88-vdW and RPBE are single points on those structures. optB88-vdW is close kin to rev-vdW-DF2, so their agreement shows little, and RPBE has no dispersion, so it binds large fragments too weakly. A star marks what is adsorbed. Each fragment is alone in its cell on a clean face, where a film that grows is crowded and rough. Energies are electronic, with no zero-point energy unless they say so. The slab is Mo72N36, with its lowest 72 atoms held, in a cell of 1.08 nm² by 27.5 Å, with a dipole correction. Its k-mesh is 2×2 shifted for structures and 3×3 shifted for energies, which are extrapolated from a Gaussian smearing of 0.2 eV. Each energy had a search for lower electronic states. rev-vdW-DF2's also tested for a magnet, and the other methods have spin only where it found one. Wavenumbers are with the slab held still, so by the reduced mass the stretch of a bond to one of its atoms is too low, by up to about half where that atom is much the lighter. Reactants and products are each at their lowest found, and apart, from runs that aren't among those timed here. Atoms count as bonded within 1.22 times the sum of their covalent radii plus 0.1 Å, and hollows of different stacking aren't told apart.", "search": "The learned potential PET-MAD began 18 scans and 40 guesses with the bonds half made, and refined the lowest, which it also tried at 24 other places. Another learned potential climbed from 32 copies of the lowest tops. DFT tried 2 of the lowest paths, and a lower one may exist. Moves between sites and conformers are taken to be faster than the step. One calculator jumped between all these structures, which is the likely cause of any warning on its trajectory's energy.", "known_errors": ["Against 15 barriers of small molecules on Ru, Rh, Ir and NiAl, derived from measurements (three are those of functionals that match molecular beams, one of them RPBE), the mean absolute error was 0.41 eV (46% of the mean size) in rev-vdW-DF2, 0.50 (55%) in r²SCAN+rVV10, 0.35 (39%) in optB88-vdW and 0.16 (18%) in RPBE. On average rev-vdW-DF2 put the 7 from the gas 0.56 eV (77%) too low, the 5 splittings on the surface 0.29 eV (31%) too low and the 3 recombinations 0.28 eV (22%) too high. In rev-vdW-DF2, 29 differences between them of over 0.2 eV (0.87 on average) were 58% off, and 86% had the right sign. So rev-vdW-DF2 missed our pass mark (0.2 eV and 25%, with differences under 50% off and 85% right in sign). RPBE met it. Trends between faces are barely tested. No measured case had a halogen, a precursor or a large ligand, or was on Mo or a silicide.", "In all 26 whole reactions that were checked against tabulated enthalpies (of metal halides, carbonyls and RuO₄), all four methods put the way from the gaseous precursor to the film too far uphill, by a mean 1.6 to 1.9 eV a molecule (47% to 57% of the mean size). Their spread doesn't show this error, and how it's shared among the steps is unknown.", "A random 162 steps were searched again on PET-MAD alone, about three times as hard and from another seed. In rev-vdW-DF2 its top was over 0.1 eV lower (about 14% of a typical barrier) in 24, and that much higher in 11. Only 10 of the lower ones were converged saddles that lead to the products, and those were at most 0.5 eV lower.", "As a test of the program alone, VASP made r²SCAN+rVV10 single points on the same structures for 1099 steps of smaller fragments without spin. Its barriers differed from our DFT code's by a mean 0.004 eV (0.6% of their mean size), and by at most 0.03."], "outcome": "The top is a saddle that was converged on DFT's forces, with a negative curvature along its mode. DFT relaxations from its two sides gave the structures before and after it. Those could stop at 0.05 eV/Å, so either may be a shelf and no true minimum.", "top_above_the_reactants_eV": {"rev-vdW-DF2": 2.11, "r²SCAN+rVV10": 2.26, "optB88-vdW": 2.17, "RPBE": 1.87, "range": "0.39 eV, 19% of their mean size (0.15 eV without RPBE)"}, "reaction_energy_eV": {"rev-vdW-DF2": 1.82, "r²SCAN+rVV10": 1.96, "optB88-vdW": 1.86, "RPBE": 1.62, "range": "0.34 eV, 19% of their mean size (0.14 eV without RPBE)", "signs": "agree"}, "rates": {"about": "By transition-state theory, at kT/h over the highest in free energy of the top and the two sides, with no tunnelling, diffusion or count of equivalent paths. Where two fragments meet, a constant is per site, and is to be multiplied by both coverages. The adsorbate's atoms vibrate harmonically on a rigid slab, with imaginary modes and those under 50 cm⁻¹ raised to that, which understates the entropy of what is loosely bound.", "°C": [200, 300, 400], "forward": {"rev-vdW-DF2_zero_point_change_to_the_top_eV": -0.12, "rev-vdW-DF2_prefactor_over_the_top_at_300_°C_per_s": "2.0e+13", "log10_rate_constant_per_s": {"rev-vdW-DF2": [-8.0, -4.2, -1.6], "r²SCAN+rVV10": [-9.5, -5.5, -2.7], "optB88-vdW": [-8.6, -4.8, -2.1], "RPBE": [-5.3, -2.0, 0.3], "range": [4.2, 3.5, 3.0], "range_without_RPBE": [1.5, 1.3, 1.1]}}, "backward": {"rev-vdW-DF2_zero_point_change_to_the_top_eV": -0.04, "rev-vdW-DF2_prefactor_over_the_top_at_300_°C_per_s": "3.6e+12", "log10_rate_constant_per_s": {"rev-vdW-DF2": [9.9, 10.3, 10.7], "r²SCAN+rVV10": [9.8, 10.2, 10.6], "optB88-vdW": [9.7, 10.2, 10.5], "RPBE": [10.3, 10.7, 11.0], "range": [0.6, 0.5, 0.5], "range_without_RPBE": [0.2, 0.1, 0.2]}}}, "in_rev-vdW-DF2": {"apart": {"Mo(NH)F3*": "Mo to 4 Mo; F to 1 Mo (×3); N to 1 Mo", "Mo(HF)NF2*": "Mo to 4 Mo; F to 1 Mo (×2); N to 1 Mo"}, "along_the_path": {"before": {"eV_against_the_top_on_the_structures_mesh": -2.12, "parting_N5–H6_Å": 1.02, "forming_F3–H6_Å": 4.67, "bonded": "Mo to 4 Mo; F to 1 Mo (×3); N to 1 Mo"}, "top": {"eV_against_the_top_on_the_structures_mesh": 0.0, "parting_N5–H6_Å": 1.34, "forming_F3–H6_Å": 1.14, "bonded": "Mo to 4 Mo; F to 1 Mo (×2); N to 1 Mo"}, "after": {"eV_against_the_top_on_the_structures_mesh": -0.08, "parting_N5–H6_Å": 1.78, "forming_F3–H6_Å": 0.97, "bonded": "Mo to 4 Mo; F to 1 Mo (×2); N to 1 Mo"}}, "at_the_top": {"bonds_to_the_slab_Å": {"Mo1–Mo(s)": [2.73, 2.8, 2.8, 3.0], "F2–Mo(s)": [2.13], "F4–Mo(s)": [2.13], "N5–Mo(s)": [1.98]}, "own_bonds_Å": {"Mo1–F2": 2.03, "Mo1–F3": 2.26, "Mo1–F4": 2.03, "Mo1–N5": 1.82, "Mo1–H6": 2.12, "F3–H6": 1.14, "N5–H6": 1.34}, "bader_charge_e": -1.12, "bader_charges_e": {"Mo1": 1.39, "F2": -0.68, "F3": -0.7, "F4": -0.68, "N5": -1.05, "H6": 0.61}, "work_function_eV": {"clean": 4.15, "with_it": 4.88}, "d_band_centre_of_the_bonded_atoms_when_clean_eV": -0.3, "largest_move_of_a_slab_atom_Å": 0.13, "wavenumbers_cm-1": "772i 80 94 132 168 169 194 210 295 326 332 445 492 509 722 761 956 1585", "structure_Å": "Mo1 0.00 0.00 1.71; F2 -1.21 1.62 1.92; F3 -0.55 -0.55 3.84; F4 1.61 -1.22 1.92; N5 -1.29 -1.28 1.74; H6 -1.16 -1.15 3.07; Mo(s) -1.35 -1.35 -0.23; Mo(s) 1.58 1.57 -0.29; Mo(s) -1.27 1.59 -0.21; Mo(s) 1.59 -1.28 -0.21"}}, "run_times": ["a search for a fragment's poses with the learned potential PET-MAD (114 atoms): 1,086 s on 16 vCPUs (Intel Xeon).", "a search for a step's saddles with the learned potential PET-MAD (114 atoms): 1,266 s on 16 vCPUs (AMD EPYC).", "rev-vdW-DF2 search for a saddle and its ends in our DFT code, with the learned potential PET-MAD choosing the steps (114 atoms): 1,327 s on 16 vCPUs (AMD EPYC).", "rev-vdW-DF2 relaxation of a slab in our DFT code (108 atoms): 56 s on 16 vCPUs (AMD EPYC).", "rev-vdW-DF2 single point on a slab in our DFT code, with a search for lower electronic states, 3 runs (108 to 114 atoms): 31 to 1,487 s each on 16 vCPUs (AMD EPYC, Intel Xeon).", "r²SCAN+rVV10 single point on a slab in our DFT code, with a search for lower electronic states, 2 runs (108 to 114 atoms): 227 to 233 s each on 16 vCPUs (AMD EPYC).", "optB88-vdW single point on a slab in our DFT code, with a search for lower electronic states, 2 runs (108 to 114 atoms): 95 to 196 s each on 16 vCPUs (Intel Xeon).", "RPBE single point on a slab in our DFT code, with a search for lower electronic states, 2 runs (108 to 114 atoms): 122 to 129 s each on 16 vCPUs (Intel Xeon).", "searches for saddles and their ends with a learned potential, and not DFT (114 atoms): 30 s on one shared H100.", "rev-vdW-DF2 force constants of an adsorbate by finite differences in our DFT code (114 atoms): 714 s on 16 vCPUs (AMD EPYC)."]}